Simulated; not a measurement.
{"formula": "CsLiTcI6", "space_group": "P312", "property": "electric field gradients and quadrupole couplings", "method": {"name": "r²SCAN+rVV10", "program": "dft", "known_error": "In our tests on 74 crystals, none a known magnet or with a U, 83 quadrupole couplings lay typically 10% from the measured ones, but small ones can be far off, and in four salts with nearly degenerate d orbitals Fe's Mössbauer splittings were mostly 1.6 to 3 times too large."}, "notes": ["The gradients are for atoms at rest. Vzz is the tensor's principal value of largest size. A coupling is the size of eQVzz/h, for the isotope's tabulated quadrupole moment Q (Stone, IAEA, INDC(NDS)-0833, 2021).", "Spin–orbit coupling is left out, which can move the gradients at and beside I. In our tests it moved some heavy elements' by next to nothing, and Bi's in Bi₂Se₃ by over half.", "The gradients are those of the magnetic state, whose order, uneven filling of the orbitals or slight distortion can give a site a gradient or an asymmetry that the structure's symmetry forbids. Where it makes a site's atoms differ, the largest is given. An NQR line leaves out the hyperfine field of that order, which would split it.", "The remaining notes are on the crystal's structure and ground state.", "Without a U, the gap in r²SCAN+rVV10 of a compound with moments on an open d shell can be several times too narrow.", "With spin–orbit coupling a gap in r²SCAN+rVV10 is usually too narrow, so it needn't be nearer the real one than the gap without.", "r²SCAN+rVV10 can choose the wrong magnetic order, or give one to a crystal that really has none."], "values": {"sites": {"Cs": {"Vzz_1e21_V_per_m2": -5.54, "asymmetry": 0.01, "isotope": "133Cs", "quadrupole_coupling_size_MHz": 0.46, "highest_NQR_line_MHz": 0.099}, "Li": {"Vzz_1e21_V_per_m2": 0.0}, "Tc": {"Vzz_1e21_V_per_m2": 0.109, "asymmetry": 0.51, "isotope": "99Tc", "quadrupole_coupling_size_MHz": 0.339, "highest_NQR_line_MHz": 0.055}, "I": {"Vzz_1e21_V_per_m2": 49.9, "asymmetry": 0.12, "Vzz_axis": "towards a neighbouring Tc", "isotope": "127I", "quadrupole_coupling_size_MHz": 830, "highest_NQR_line_MHz": 248}}}, "structure": {"cell": {"a": 7.273, "c": 8.622}, "sites": [["Cs", "1a", 0, 0, 0], ["Li", "1d", "1/3", "2/3", 0.5], ["Tc", "1f", "2/3", "1/3", 0.5], ["I", "6l", 0.3688, 0.0178, 0.6842]], "relaxed_in": "r²SCAN+rVV10", "starting_structure": "a calculated one from the Alexandria database"}, "ground_state": {"method": "r²SCAN+rVV10", "program": "dft", "energy_above_hull_meV_per_atom": 91, "magnetic_order": "antiferromagnetic"}, "notes_on_the_results": {"notes": ["Among the atoms of I, Vzz lies along 6 different directions.", "By Löwdin's projections, I's p orbital along the axis of Vzz holds 1.55 electrons, and the two across it 1.89 each on average. These counts move charge from anions to cations, so they compare only between sites with like neighbours, and to about 0.03 electron. In our tests such counts followed large changes of a gradient, but not always those of about 10%.", "At Li, Vzz is under 0.005 in size, and is counted as zero."]}, "run_times": {"this_property": ["r²SCAN+rVV10 single point with electric field gradients (18 atoms, 96 k-points, spin-polarised): 2.8 min on 16 vCPUs (Intel Xeon).", "r²SCAN+rVV10 single point (18 atoms, 96 k-points, spin-polarised): 2.0 min on 16 vCPUs (Intel Xeon).", "Together these used 76 vCPU-minutes."]}}